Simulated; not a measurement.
{"formula": "Cs2MgU2Te6", "space_group": "C2/m", "property": "orbital make-up of the electronic states", "method": {"name": "r²SCAN+rVV10, with Löwdin's projections of the states", "program": "our DFT code", "known_error": "In our tests on 61 crystals, our DFT code and VASP agreed within 0.05 eV on a centre and 1 point on a share nine times in ten, but another choice of orbitals often changes a share by 10 to 60% of itself, and typically moves a centre by 0.1 eV, or by 0.3 for an early metal's d and 0.7 for a metal's p."}, "notes": ["Our DFT code projects the states on free atoms' orbitals, made orthogonal by Löwdin's method, and our own script averages over energy, so counts and shares are approximate.", "A shell's centre is the mean energy of the middle 80% of its filled states, over all its element's atoms, and its marks are the means around their 10% and 90% points. Its count includes its share of the bonds, so a formally empty shell has one too.", "Energies are from the Fermi level, and states are counted down to −12 eV, or −17 for Cs 5p, U 6d, Te 5s and Te 5p. A shell may have gaps between its marks, so its centre is a mean and needn't be a level. Weight in a distant band can pull a mark far out, and the centre too.", "In reality the 5f states of U are much changed by spin–orbit coupling and by correlation, which are left out, so their figures are only a rough guide.", "Densities of states are of both spins, and are converged to about 5%, except beside narrow peaks and in dips. Those at the Fermi level are averaged over about 0.1 eV, so beside a steep edge they take in its tail.", "The empty d shell of Cs isn't projected on, though those of Ca, Sr and Ba are. So the other atoms' figures take in part of that weight, and can read up to about a fifth higher than they would beside one of those three.", "The rest of the states lies in shells that aren't named, such as most elements' outer s, or in no orbital, as between the atoms. Most metals' empty p shells aren't projected on, so their neighbours' counts and shares take in part of that weight.", "The d shell of U is wide enough to take in part of the neighbours' states, so its weight in the filled states and at the Fermi level can be too high.", "These states are calculated without spin–orbit coupling, which would split Cs 5p and Te 5p.", "The remaining notes are on the crystal's structure and ground state.", "A partly filled 5f shell has several states in r²SCAN, and a calculation can end in one that is up to 0.1 eV per atom above the lowest, with another gap and another ranking of the magnetic orders. In our tests, r²SCAN's volumes for metals with moments on uranium ran from 4% too small to 7% too large.", "DFT can miss strong correlation in the 5f bands of uranium, so the real states at the Fermi level may be quite different.", "r²SCAN+rVV10 can give a metal moments that are too large, or that the real one lacks, and can choose the wrong order."], "caution": "The crystal's structure or ground state is in some doubt; see the notes after the results.", "values": {"filled_shells": {"Cs 5p": {"electrons_per_atom": 6.0, "centre_eV": -9.19, "lower_mark_eV": -9.6, "upper_mark_eV": -9.0}, "U 6d": {"electrons_per_atom": 2.4, "centre_eV": null, "lower_mark_eV": null, "upper_mark_eV": -1.5}, "U 5f": {"electrons_per_atom": 2.9, "centre_eV": -0.82, "lower_mark_eV": -1.8, "upper_mark_eV": -0.2}, "Te 5s": {"electrons_per_atom": 1.7, "centre_eV": -10.63, "lower_mark_eV": -11.1, "upper_mark_eV": -9.2}, "Te 5p": {"electrons_per_atom": 4.6, "centre_eV": -2.12, "lower_mark_eV": -3.4, "upper_mark_eV": -1.2}}, "states_at_the_fermi_level_per_eV_per_atom": 0.16, "mean_states_per_eV_per_atom_in_ranges_from_the_fermi_level": {"−1.5 to 0 eV": 0.8, "−0.3 to 0 eV": 0.37, "0 to 0.3 eV": 0.23, "0 to 1.5 eV": 0.56}, "shares_at_the_fermi_level_percent": {"U 5f": 77, "Te 5p": 14, "U 6d": 5, "Te 5s": 1, "the rest": 2}, "states_at_the_fermi_level_per_eV_per_atom_of_its_element": {"U 6d": 0.048, "U 5f": 0.7, "Te 5s": 0.003, "Te 5p": 0.044}}, "structure": {"cell": {"a": 7.599, "b": 13.115, "c": 9.424, "beta": 105.6}, "sites": [["Cs", "4g", 0, 0.1681, 0], ["Mg", "2c", 0, 0, 0.5], ["U", "4h", 0, 0.3324, 0.5], ["Te", "4i", 0.2728, 0, 0.3094], ["Te", "8j", 0.2296, 0.1632, 0.688]], "relaxed_in": "r²SCAN+rVV10", "starting_structure": "a calculated one from the Alexandria database"}, "ground_state": {"method": "r²SCAN+rVV10", "program": "our DFT code", "energy_above_hull_meV_per_atom": 47, "magnetic_order": "ferromagnetic", "kind_of_order_is_decided_in_this_method": false}, "notes_on_the_results": {"notes": ["Part of U 6d lies far down, among the s bands, which pull its lower mark down to −10.7 eV, and can pull its centre too, which comes out at −3.45 eV, so neither is given as a value.", "Within 1.5 eV of the Fermi level the density of states, per eV and atom and averaged over about 0.1 eV, is highest (1.69) at the upper end of that range. Within 1.5 eV of the Fermi level it is lowest (0.16) at the Fermi level.", "The remaining notes are on the crystal's structure and ground state.", "The ground state's moments on uranium are the spins alone, without the orbital moments that spin–orbit coupling brings. The real moments on uranium, and their order, may be quite different, and in many such metals they vanish.", "The magnetic order is undecided, since the states that were compared may fill their orbitals differently.", "The gap depends on the magnetic order: on the k-points of the final runs in r²SCAN+rVV10, an order with opposed spins at +5.3 meV per U has a gap of about 0.4 eV, where the given order has none.", "The ground state's bands, in r²SCAN+rVV10, touch or overlap only slightly, and that functional can close a real gap.", "Spin–orbit coupling takes the ground state's density of states at the Fermi level from 0.16 to 0.21 per eV per atom."]}, "run_times": {"this_property": ["Our DFT code, r²SCAN+rVV10 single point with density of states (11 atoms, 144 k-points, 968-point k-mesh for the density of states, spin-polarised): 8.2 min on 16 vCPUs (Intel Xeon)."]}}